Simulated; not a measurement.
{"formula": "La2Ge2Bi", "space_group": "Cmmm", "property": "orbital make-up of the electronic states", "method": {"name": "r²SCAN+rVV10, with Löwdin's projections of the states", "program": "our DFT code", "known_error": "In our tests on 61 crystals, our DFT code and VASP agreed within 0.05 eV on a centre and 1 point on a share nine times in ten, but another choice of orbitals often changes a share by 10 to 60% of itself, and typically moves a centre by 0.1 eV, or by 0.3 for an early metal's d and 0.7 for a metal's p."}, "notes": ["Our DFT code projects the states on free atoms' orbitals, made orthogonal by Löwdin's method, and our own script averages over energy, so counts and shares are approximate.", "A shell's centre is the mean energy of the middle 80% of its filled states, over all its element's atoms, and its marks are the means around their 10% and 90% points. Its count includes its share of the bonds, so a formally empty shell has one too.", "Energies are from the Fermi level, and states are counted down to −12 eV, or −17 for La 5d, Ge 4s, Ge 4p, Bi 6s and Bi 6p. A shell may have gaps between its marks, so its centre is a mean and needn't be a level. Weight in a distant band can pull a mark far out, and the centre too.", "Densities of states are of both spins, and are converged to about 5%, except beside narrow peaks and in dips. Those at the Fermi level are averaged over about 0.1 eV, so beside a steep edge they take in its tail.", "The rest of the states lies in shells that aren't named, such as most elements' outer s, or in no orbital, as between the atoms. Most metals' empty p shells aren't projected on, so their neighbours' counts and shares take in part of that weight.", "The d shell of La is wide enough to take in part of the neighbours' states, so its weight in the filled states and at the Fermi level can be too high.", "The f shell of La is empty in the free atom, so its count is mixed in from other states, and its weight in the filled states and at the Fermi level depends much on the projection.", "These states are calculated without spin–orbit coupling, which would split Bi 6p."], "structure": {"cell": {"a": 4.144, "b": 14.99, "c": 4.345}, "sites": [["La", "4i", 0, 0.1328, 0], ["Ge", "4j", 0, 0.2995, 0.5], ["Bi", "2c", 0.5, 0, 0.5]], "relaxed_in": "r²SCAN+rVV10", "starting_structure": "a calculated one from the Alexandria database"}, "values": {"filled_shells": {"La 5d": {"electrons_per_atom": 2.1, "centre_eV": null, "lower_mark_eV": null, "upper_mark_eV": -0.4}, "La 4f": {"electrons_per_atom": 0.2, "centre_eV": -1.6, "lower_mark_eV": -5.2, "upper_mark_eV": -0.2}, "Ge 4s": {"electrons_per_atom": 1.3, "centre_eV": -8.73, "lower_mark_eV": -11.0, "upper_mark_eV": -4.3}, "Ge 4p": {"electrons_per_atom": 2.7, "centre_eV": -3.05, "lower_mark_eV": null, "upper_mark_eV": -1.2}, "Bi 6s": {"electrons_per_atom": 1.7, "centre_eV": -10.93, "lower_mark_eV": -11.6, "upper_mark_eV": -6.3}, "Bi 6p": {"electrons_per_atom": 3.4, "centre_eV": -2.49, "lower_mark_eV": -4.7, "upper_mark_eV": -0.8}}, "states_at_the_fermi_level_per_eV_per_atom": 0.38, "mean_states_per_eV_per_atom_in_ranges_from_the_fermi_level": {"−1.5 to 0 eV": 0.44, "−0.3 to 0 eV": 0.37, "0 to 0.3 eV": 0.46, "0 to 1.5 eV": 0.74}, "shares_at_the_fermi_level_percent": {"La 5d": 45, "Ge 4p": 19, "Bi 6p": 16, "La 4f": 10, "Ge 4s": 6, "Bi 6s": 1, "the rest": 4}, "states_at_the_fermi_level_per_eV_per_atom_of_its_element": {"La 5d": 0.42, "La 4f": 0.094, "Ge 4s": 0.055, "Ge 4p": 0.18, "Bi 6s": 0.012, "Bi 6p": 0.29}}, "ground_state": {"method": "r²SCAN+rVV10", "program": "our DFT code", "energy_above_hull_meV_per_atom": 56, "magnetic_order": "none"}, "notes_on_the_results": {"notes": ["Part of La 5d lies far down, among the s bands, which pull its lower mark down to −8.1 eV, and can pull its centre too, which comes out at −2.38 eV, so neither is given as a value.", "Part of Ge 4p lies far down, among the s bands, which pull its lower mark down to −7.3 eV, so that isn't given as a value.", "Within 1.5 eV of the Fermi level the density of states, per eV and atom and averaged over about 0.1 eV, is highest (1.35) at the upper end of that range. Within 1.5 eV of the Fermi level it is lowest (0.35) at −0.30 eV."]}, "run_times": {"this_property": ["Our DFT code, r²SCAN+rVV10 single point with density of states (5 atoms, 648 k-points, 4,335-point k-mesh for the density of states): 24 s on 16 vCPUs (AMD EPYC)."]}}